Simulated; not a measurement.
{"formula": "Ca2ZrO4", "space_group": "Pbam", "property": "electronic permittivity and Born charges", "method": {"name": "HSE06 perturbation theory, with the ions held, on the structure from r²SCAN", "program": "dft", "known_error": "In our tests of HSE06 on 19 crystals without moments, the electronic permittivity was typically 2% from the measured one, and at worst 35% too low."}, "notes": ["The indices and the reflectance, at normal incidence, hold well below the gap and above the vibrations, and the polarisability is by Clausius and Mossotti's relation. A single permittivity is a mean over directions, and the single index and the reflectance follow from the mean electronic permittivity. The principal indices are listed lowest first, and the birefringence is their spread.", "Tensors have x along a and y in the plane of a and b, and a Born tensor is that of the atom at its site's listed position, with a row for each direction of the field. An element's sites are numbered in the structure's order.", "The structure's stability wasn't tested in HSE06.", "The remaining notes are on the crystal's structure and ground state.", "The gap in r²SCAN is typically 20 to 30% too narrow, by our tests."], "caution": "The crystal's structure or ground state is in some doubt; see the notes after the results.", "structure": {"cell": {"a": 5.716, "b": 9.854, "c": 3.289}, "sites": [["Ca", "4g", 0.0667, 0.3197, 0], ["Zr", "2b", 0, 0, 0.5], ["O", "4g", 0.2293, 0.0439, 0], ["O", "4h", 0.1389, 0.8055, 0.5]], "relaxed_in": "r²SCAN", "starting_structure": "a calculated one from the Open Quantum Materials Database"}, "values": {"electronic_permittivity": 3.6, "refractive_index": 1.9, "principal_refractive_indices": [1.861, 1.886, 1.945], "birefringence": 0.084, "reflectance_below_the_gap": 0.096, "electronic_polarisability_Å3_per_formula_unit": 10.3, "electronic_permittivity_tensor": [[3.46, 0, 0], [0, 3.56, 0], [0, 0, 3.78]], "born_charges_e": [{"site": "Ca", "mean": 2.38, "tensor": [[2.66, 0.13, 0], [0.37, 2.3, 0], [0, 0, 2.18]]}, {"site": "Zr", "mean": 4.88, "tensor": [[3.76, -0.38, 0], [-0.47, 4.9, 0], [0, 0, 5.98]]}, {"site": "O1", "mean": -2.45, "tensor": [[-2.43, -0.35, 0], [-0.31, -1.89, 0], [0, 0, -3.04]]}, {"site": "O2", "mean": -2.37, "tensor": [[-2.11, 0.36, 0], [0.45, -2.86, 0], [0, 0, -2.13]]}]}, "ground_state": {"method": "r²SCAN", "program": "dft", "energy_above_hull_meV_per_atom": 0, "magnetic_order": "none"}, "notes_on_the_results": {"notes": ["The remaining notes are on the crystal's structure and ground state.", "Learned potentials relaxed some other structures of this formula and put them higher, and DFT didn't calculate them, so one may still be lower."]}, "run_times": {"this_property": ["HSE06 single point (14 atoms, 16 k-points): 43 s on 16 vCPUs (Intel Xeon).", "HSE06 DFPT permittivity and Born charges with their ground state (14 atoms, 16 k-points): 89 s on 16 vCPUs (AMD EPYC).", "Together these used 35 vCPU-minutes."]}}